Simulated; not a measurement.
{"material": "amorphous SiO₂/largely crystalline HfO₂ with an oxide layer of 50% Ac and 50% Ce, at 3.6×10¹⁴ cations/cm²", "family": "thinner and thicker dipole layers between amorphous silica and largely crystalline hafnia", "design": {"dopant": "Ce", "codopant": "Ac", "share": 50, "cations": 4}, "added_cations_1e14_per_cm2": {"Ac": 1.81, "Ce": 1.81}, "method": "Learned potentials made this structure. NEP89 quenched the two films, and PET-MAD relaxed them, and then, with every mass set to 25 u, melted the middle of the stack at 5000 K, held it at 3200 K for 4.5 ps, cooled it to 1400 K in 9 ps and then to 100 K, and relaxed it. r²SCAN at 500 eV (PAW, Γ point, dipole correction) then relaxed it for up to 12 steps, towards 0.12 eV/Å. Atoms tagged 0 stayed where the potentials put them, and those tagged 2 moved as one body. The undoped stacks' and crystalline oxides' values were calculated beforehand in the DFT code, with the same PAW files. A threshold shift is the vacuum step of a blank, which is the same stack with a layer of HfO₂, less this stack's. The blank's layer has as many cations as this one. What HSE06 adds to the blank is taken from a blank with eight. No cell was tested for whether bonds still join the silica to the hafnia.", "check_against_measurements": "At this dose the method failed its check. With La, Al and Y, mean shifts from the blank were 0.165 V off, where predicting no shift gives 0.166, though the three came out in the measured order. From the stack with no layer, which wasn't the check's zero, they were 0.05 V off. The measured values were interpolated or scaled from other doses, and the other elements and quantities are unchecked at this one. No measured shift was compared for Ac. No measured shift was compared for Ce.", "limits": "There is no silicon channel, gate metal or fixed charge, and the layer was put at the interface by hand. The potentials have no explicit long-range electrostatics. PET-MAD's energies favour large dipoles more than r²SCAN's do, so it probably exaggerates differences between layers. The slab's free faces can set its gap. The melt's height is fixed by an assumed volume for each oxide, which the added thickness mostly repeats.", "note": "This is one small glass. Its step scatters from glass to glass by 0.6 to 1.2 V, depending on the layer, so only the mean of many is a prediction. A state's shares are as the DFT code divides it among the atoms, and another division would give other shares.", "zero_of_the_shifts": "The blank only adds HfO₂ to HfO₂, which should shift nothing, yet its vacuum step lies 0.21 ± 0.05 V from that of the stack with no layer, for an unknown cause. So the zero of these shifts is unsure by about that much, and those from the blank were mostly more negative than the measured ones.", "threshold_shift_of_all_cells_V": {"mean": -0.385, "standard_error": 0.079, "cells": 124, "mean_from_the_stack_with_no_layer": -0.179}, "r2SCAN": {"vacuum_step_hafnia_less_silica_eV": -1.935, "slab_gap_eV": 1.774, "highest_filled_state_shares": {"O": 0.95, "Si": 0.01, "Hf": 0.03, "Ce": 0.01, "Ac": 0.0}, "lowest_empty_state_shares": {"O": 0.04, "Si": 0.0, "Hf": 0.0, "Ce": 0.96, "Ac": 0.0}, "threshold_shift_V": 0.533, "largest_force_left_eV_per_angstrom": 0.087, "dopants": {"Ac": {"effective_coordination_number": 4.96, "oxygen_bond_angstrom": 2.474, "share_of_its_oxygens_on_Si": 0.27, "share_of_its_oxygens_on_Hf": 0.91}, "Ce": {"effective_coordination_number": 4.59, "oxygen_bond_angstrom": 2.208, "share_of_its_oxygens_on_Si": 0.27, "share_of_its_oxygens_on_Hf": 0.82}}, "Si_O_Si_bridges": 44, "oxygens_on_one_Si": 8, "O_O_bonds": 0}, "structure_from_the_learned_potentials": {"cell_angstrom": [10.5, 10.5, 28.0], "elements": "O O O Si O Si Si Si Si O O O Si O O Si O O Si O Si O O Si O Si O Si O Si O O O O O Si O O Si O Si O O O O O O Si O O O O O O O Si O Si Si Si Si O Si O O O O O Si O O O O Hf O Hf Hf O O O O O O O O O Hf Hf O O O Hf O Hf O O O O Hf O Hf O O O Hf O Hf Hf O O O O Hf Hf Hf O Hf Hf O Hf O O O Hf Hf Hf O O O Hf O Hf O O O O O O O O Hf O O O Ce O Ce O Ac Ac O O O O O", "tags": "10100111100101111100001100001000111111010101001000010001111010110101010022122122122221112121112222212211211121221221111211112212122111212111122211111111111", "positions_angstrom": [[2.876, 5.329, 10.103], [8.64, 5.703, 7.48], [1.823, 9.723, 9.076], [5.654, 4.928, 6.67], [6.681, 10.021, 8.78], [6.205, 1.029, 9.056], [8.444, 1.91, 13.686], [2.488, 6.311, 11.361], [1.637, 4.812, 9.187], [6.353, 4.644, 8.116], [8.553, 8.902, 7.362], [3.679, 6.165, 17.881], [1.719, 0.686, 8.461], [8.384, 0.838, 12.394], [6.466, 6.449, 11.252], [8.65, 0.999, 10.761], [4.957, 0.869, 10.064], [9.961, 1.902, 10.817], [2.967, 1.622, 5.892], [2.766, 3.223, 5.581], [8.082, 9.222, 8.859], [2.188, 3.916, 7.95], [7.76, 7.925, 9.742], [0.944, 2.47, 10.77], [8.873, 7.211, 5.333], [7.969, 4.474, 8.327], [9.904, 9.843, 5.321], [2.728, 4.519, 6.534], [8.747, 1.054, 15.079], [0.227, 0.651, 5.862], [0.451, 7.987, 6.702], [4.494, 1.259, 5.398], [6.24, 3.925, 11.825], [9.0, 10.166, 9.869], [8.095, 4.601, 9.938], [2.686, 8.403, 9.298], [1.76, 1.688, 9.66], [5.936, 9.189, 11.432], [8.563, 2.838, 5.939], [1.891, 2.273, 12.077], [8.208, 5.837, 5.909], [7.413, 1.713, 9.941], [2.876, 1.287, 7.486], [4.435, 2.162, 12.946], [8.455, 3.114, 7.553], [5.592, 3.574, 5.805], [8.448, 5.378, 12.466], [9.53, 8.482, 6.148], [0.432, 0.506, 7.477], [6.58, 5.996, 5.862], [1.726, 0.815, 5.2], [2.028, 7.668, 10.586], [4.114, 5.325, 6.796], [0.811, 6.047, 8.488], [7.326, 1.817, 5.524], [7.034, 7.985, 11.213], [3.496, 10.444, 11.879], [3.06, 1.284, 12.74], [4.636, 9.956, 10.82], [1.43, 6.865, 7.236], [5.644, 3.25, 13.205], [1.761, 5.754, 6.085], [7.326, 5.05, 11.332], [0.696, 3.954, 10.174], [8.563, 4.352, 5.253], [3.678, 6.553, 12.404], [5.712, 1.647, 7.637], [4.162, 8.858, 9.724], [5.797, 2.002, 6.066], [8.083, 8.224, 12.419], [2.737, 7.598, 7.867], [9.898, 2.016, 5.558], [8.151, 3.012, 20.987], [9.625, 10.01, 22.372], [1.168, 4.745, 18.999], [9.626, 3.011, 22.372], [1.787, 8.26, 21.268], [4.41, 8.572, 18.249], [0.42, 4.759, 22.739], [2.9, 6.51, 20.984], [8.589, 5.212, 15.062], [5.621, 6.512, 20.79], [8.479, 1.262, 22.8], [3.228, 4.761, 22.798], [8.149, 6.514, 20.988], [6.809, 8.242, 19.179], [5.474, 2.817, 18.583], [2.781, 8.02, 17.16], [0.42, 8.261, 22.742], [9.57, 8.396, 18.894], [5.62, 10.011, 20.791], [8.244, 1.215, 17.144], [3.935, 3.52, 17.505], [0.182, 6.664, 18.724], [0.374, 3.01, 20.784], [5.668, 1.26, 22.747], [2.902, 3.011, 20.983], [8.48, 8.263, 22.8], [4.374, 3.01, 22.374], [6.639, 2.608, 16.965], [7.038, 1.262, 21.276], [3.227, 1.262, 22.797], [9.648, 2.985, 13.54], [9.137, 3.19, 17.469], [7.039, 4.762, 21.274], [6.979, 10.031, 17.2], [5.444, 6.668, 18.65], [0.373, 9.994, 18.569], [0.371, 10.01, 20.785], [6.358, 4.748, 18.964], [0.372, 6.511, 20.785], [8.481, 4.763, 22.799], [8.122, 8.226, 17.415], [7.036, 8.262, 21.277], [1.79, 4.759, 21.268], [1.713, 9.79, 16.894], [4.177, 6.168, 14.243], [5.681, 10.067, 18.717], [1.324, 2.998, 16.935], [4.371, 10.01, 22.375], [1.606, 8.249, 19.119], [8.391, 8.19, 15.436], [9.001, 6.218, 17.788], [0.265, 2.799, 18.638], [1.788, 1.261, 21.268], [9.625, 6.511, 22.371], [9.581, 9.907, 16.923], [5.669, 4.76, 22.744], [1.555, 1.233, 19.091], [4.372, 6.509, 22.374], [5.624, 3.01, 20.79], [7.928, 6.904, 13.917], [10.234, 7.062, 14.009], [4.434, 1.024, 18.247], [3.227, 8.261, 22.796], [5.066, 4.31, 14.261], [0.42, 1.262, 22.739], [9.56, 1.105, 18.722], [3.424, 7.713, 15.377], [2.514, 5.009, 15.11], [2.398, 4.782, 17.031], [2.899, 10.011, 20.984], [8.148, 10.012, 20.987], [5.668, 8.261, 22.749], [7.673, 4.716, 16.786], [6.577, 6.763, 17.065], [0.029, 5.01, 13.704], [1.273, 5.624, 12.174], [3.002, 1.413, 16.338], [10.295, 9.402, 14.694], [6.027, 6.845, 14.251], [2.415, 0.771, 14.132], [6.862, 1.288, 19.18], [1.247, 6.632, 17.028], [6.94, 2.498, 13.862]]}, "structure_after_r2SCAN": {"cell_angstrom": [10.5, 10.5, 28.0], "elements": "O O O Si O Si Si Si Si O O O Si O O Si O O Si O Si O O Si O Si O Si O Si O O O O O Si O O Si O Si O O O O O O Si O O O O O O O Si O Si Si Si Si O Si O O O O O Si O O O O Hf O Hf Hf O O O O O O O O O Hf Hf O O O Hf O Hf O O O O Hf O Hf O O O Hf O Hf Hf O O O O Hf Hf Hf O Hf Hf O Hf O O O Hf Hf Hf O O O Hf O Hf O O O O O O O O Hf O O O Ce O Ce O Ac Ac O O O O O", "tags": "10100111100101111100001100001000111111010101001000010001111010110101010022122122122221112121112222212211211121221221111211112212122111212111122211111111111", "positions_angstrom": [[2.829, 5.279, 10.123], [8.64, 5.703, 7.48], [1.86, 9.735, 9.097], [5.654, 4.928, 6.67], [6.681, 10.021, 8.78], [6.192, 1.025, 9.047], [8.314, 1.798, 13.678], [2.409, 6.267, 11.362], [1.607, 4.795, 9.176], [6.353, 4.644, 8.116], [8.553, 8.902, 7.362], [3.233, 5.806, 17.801], [1.719, 0.686, 8.461], [8.301, 0.751, 12.36], [6.548, 6.448, 11.365], [8.618, 0.99, 10.748], [4.945, 0.838, 10.044], [9.914, 1.905, 10.861], [2.967, 1.622, 5.892], [2.766, 3.223, 5.581], [8.082, 9.222, 8.859], [2.188, 3.916, 7.95], [7.771, 7.942, 9.782], [0.891, 2.482, 10.748], [8.873, 7.211, 5.333], [7.969, 4.474, 8.327], [9.904, 9.843, 5.321], [2.728, 4.519, 6.534], [8.4, 0.864, 15.03], [0.227, 0.651, 5.862], [0.451, 7.987, 6.702], [4.494, 1.259, 5.398], [6.136, 3.929, 11.757], [9.007, 10.171, 9.858], [8.088, 4.576, 9.925], [2.691, 8.387, 9.303], [1.702, 1.705, 9.639], [5.944, 9.193, 11.444], [8.563, 2.838, 5.939], [1.846, 2.279, 12.041], [8.208, 5.837, 5.909], [7.396, 1.717, 9.93], [2.876, 1.287, 7.486], [4.4, 2.145, 12.754], [8.455, 3.114, 7.553], [5.592, 3.574, 5.805], [8.437, 5.154, 12.424], [9.53, 8.482, 6.148], [0.432, 0.506, 7.477], [6.58, 5.996, 5.862], [1.726, 0.815, 5.2], [2.014, 7.645, 10.578], [4.114, 5.325, 6.796], [0.811, 6.047, 8.488], [7.326, 1.817, 5.524], [7.058, 8.009, 11.252], [3.446, 10.407, 11.813], [3.028, 1.269, 12.654], [4.629, 9.929, 10.802], [1.43, 6.865, 7.236], [5.559, 3.214, 13.124], [1.761, 5.754, 6.085], [7.298, 4.974, 11.296], [0.62, 3.95, 10.129], [8.563, 4.352, 5.253], [3.619, 6.466, 12.388], [5.712, 1.647, 7.637], [4.182, 8.804, 9.723], [5.797, 2.002, 6.066], [8.078, 8.203, 12.507], [2.737, 7.598, 7.867], [9.898, 2.016, 5.558], [7.672, 2.639, 20.836], [9.146, 9.638, 22.22], [0.744, 4.385, 18.894], [9.148, 2.638, 22.22], [1.309, 7.888, 21.117], [3.944, 8.203, 18.162], [-0.058, 4.386, 22.588], [2.422, 6.138, 20.832], [8.303, 4.989, 14.991], [5.143, 6.14, 20.639], [8.001, 0.889, 22.649], [2.75, 4.388, 22.647], [7.67, 6.141, 20.836], [6.366, 7.87, 19.035], [5.051, 2.46, 18.436], [2.318, 7.654, 17.078], [-0.059, 7.889, 22.591], [9.124, 8.024, 18.717], [5.142, 9.638, 20.639], [7.798, 0.86, 17.086], [3.506, 3.159, 17.387], [-0.287, 6.271, 18.56], [-0.105, 2.637, 20.632], [5.19, 0.888, 22.596], [2.424, 2.638, 20.832], [8.001, 7.89, 22.649], [3.896, 2.637, 22.222], [6.187, 2.253, 16.814], [6.559, 0.889, 21.124], [2.748, 0.889, 22.646], [9.578, 2.786, 13.625], [8.652, 2.85, 17.371], [6.561, 4.389, 21.122], [6.518, 9.653, 17.054], [5.014, 6.297, 18.508], [-0.106, 9.635, 18.413], [-0.107, 9.637, 20.633], [5.922, 4.383, 18.815], [-0.107, 6.139, 20.634], [8.002, 4.391, 22.648], [7.676, 7.866, 17.262], [6.557, 7.89, 21.126], [1.311, 4.386, 21.117], [1.227, 9.384, 16.768], [3.994, 6.015, 14.231], [5.226, 9.689, 18.568], [0.844, 2.738, 16.776], [3.893, 9.638, 22.223], [1.135, 7.867, 18.982], [8.058, 7.849, 15.329], [8.516, 5.836, 17.671], [-0.194, 2.471, 18.488], [1.31, 0.889, 21.116], [9.146, 6.139, 22.22], [9.089, 9.629, 16.808], [5.19, 4.388, 22.593], [1.103, 0.888, 18.904], [3.894, 6.137, 22.223], [5.145, 2.637, 20.638], [7.699, 6.607, 13.782], [9.993, 6.828, 14.005], [4.003, 0.676, 18.19], [2.748, 7.888, 22.645], [5.001, 4.198, 14.269], [-0.059, 0.889, 22.588], [9.118, 0.77, 18.644], [3.146, 7.461, 15.352], [2.256, 4.752, 14.987], [2.007, 4.43, 16.905], [2.421, 9.638, 20.833], [7.67, 9.639, 20.836], [5.189, 7.888, 22.598], [7.207, 4.349, 16.539], [6.106, 6.391, 16.897], [-0.013, 4.848, 13.74], [1.186, 5.614, 12.176], [2.498, 1.018, 16.342], [9.77, 9.214, 14.439], [5.815, 6.717, 14.151], [2.424, 0.755, 14.041], [6.444, 0.912, 19.026], [0.809, 6.226, 16.878], [6.857, 2.488, 13.784]]}, "run_times": ["melt and quench of 2 cells with the learned potential PET-MAD, 64 runs (155 atoms): 1,849 to 4,348 s each on 4 vCPUs (AMD EPYC, Intel Xeon).", "r²SCAN relaxation, 128 runs (155 atoms): 403 to 8,822 s each on 16 vCPUs (AMD EPYC, Intel Xeon).", "HSE06 single point, 4 runs (155 atoms): 722 to 1,228 s each on 16 vCPUs (AMD EPYC, Intel Xeon)."]}